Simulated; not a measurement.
{"material": "amorphous Ba₀.₆Zr₀.₄O₁.₄ on GaN", "family": "amorphous insulators on GaN and silicon carbide", "design": {"channel": "GaN", "host": "Ba", "guest": "Zr", "share": 0.4, "nitrogen": 0}, "what": "one cell of amorphous Ba₀.₆Zr₀.₄O₁.₄", "formula": "Ba24Zr16O56", "method": "Quenched from the melt with the learned potential PET-MAD, which also gave the vibrations, and relaxed with its cell in r²SCAN (our DFT code). The gap with vibrations is from one snapshot, so its difference from the gap at rest is noisy. A gap is at Γ. It passes over one filled level for every 20 anions, and up to as many empty ones that are spread over fewer than ten atoms. The optical permittivity is from r²SCAN in VASP.", "check_against_measurements": {"summary": "Barriers for holes were compared with 18 photoemission values from three groups, mostly of simple oxides on GaN. A change of insulator within one group's values was 0.63 eV off, against 1.03 eV for predicting no change, but among the metal oxides alone it was hardly better than predicting no change. Barriers for electrons failed the same check (1.6 eV off, no better than no change), and oxynitrides, the interface's own dipole and the other properties are unchecked.", "properties": {"barrier for holes": {"bar": "missed, with an error in a change of 0.63 eV, where 0.5 was allowed and predicting no change gives 1.03", "least_change_taken_as_resolved": "0.65 eV"}}, "failed": {"barrier for electrons": "an error in a change of 1.63 eV, against a bar of 0.50 and 1.60 for predicting no change"}}, "known_limit": "Against 12 measured cases on GaN and SiC, ten of this method's conduction edges were within about 0.8 eV, as often high as low. MgO's was about 3 eV too low, and that of an oxide of Al and Ti 1.5 eV too high. So a change in the barrier for electrons between insulators was no better than predicting none.", "caveats": ["By our own rule, a cell is partly crystallised if its cations' strongest Bragg peak is over half a perfect crystal's. Glassy ones have 0.15 to 0.4 of it, and some lie between.", "The hybrid's gaps of these glasses can miss those of real films by about 2 eV either way. Silica's is 9.9 eV against a measured 8.9 (Afanas'ev and Stesmans, 2000), and MgO's barriers on GaN are 2.3 eV for holes and 0.1 for electrons, against a measured 1.2 and 2.8 (Supardan and colleagues, 2019)."], "quench_ps": 14.1, "partly_crystallised": false, "density_g_cm3": 4.96, "optical_permittivity_zz": 3.499, "gap_ev": {"r2scan": 3.445, "hse06": 4.352, "dielectric_dependent_pbe0": 5.381, "dielectric_dependent_pbe0_with_vibrations": 5.098}, "cations": {"Ba": {"anions_around": 5.75, "median_bond_angstrom": 2.701}, "Zr": {"anions_around": 5.062, "median_bond_angstrom": 2.059}}, "largest_force_left_ev_angstrom": 0.026, "structure_from_learned_potential": {"lattice_angstrom": [[12.421, 0.0, 0.0], [0.0, 12.421, 0.0], [0.0, 0.0, 12.421]], "sites_fractional": [["Ba", 0.3883, 0.0497, 0.8422], ["O", 0.939, 0.0543, 0.5025], ["Ba", 0.0224, 0.3646, 0.6447], ["O", 0.9686, 0.0802, 0.8802], ["O", 0.2092, 0.4652, 0.0108], ["O", 0.7116, 0.9897, 0.5729], ["Ba", 0.0673, 0.1504, 0.375], ["Ba", 0.5099, 0.3052, 0.42], ["Ba", 0.877, 0.0586, 0.0859], ["Ba", 0.0501, 0.5906, 0.3929], ["Ba", 0.1201, 0.9566, 0.9979], ["Zr", 0.7555, 0.2227, 0.2808], ["Zr", 0.1471, 0.5033, 0.8687], ["O", 0.4482, 0.272, 0.2003], ["O", 0.9614, 0.7142, 0.5766], ["O", 0.4853, 0.885, 0.6694], ["Zr", 0.7963, 0.1139, 0.5117], ["O", 0.2478, 0.9094, 0.1496], ["Ba", 0.0172, 0.379, 0.1525], ["O", 0.57, 0.6551, 0.0242], ["O", 0.4366, 0.5654, 0.1868], ["O", 0.5011, 0.0969, 0.5132], ["O", 0.4943, 0.9186, 0.9695], ["O", 0.0259, 0.3951, 0.8568], ["Zr", 0.4496, 0.559, 0.0317], ["O", 0.4232, 0.5702, 0.7177], ["Ba", 0.0936, 0.0336, 0.6704], ["Zr", 0.5863, 0.0264, 0.0454], ["O", 0.6827, 0.1621, 0.1384], ["Zr", 0.565, 0.0178, 0.6369], ["O", 0.8957, 0.2711, 0.9864], ["O", 0.576, 0.1079, 0.7617], ["O", 0.2373, 0.6563, 0.2909], ["O", 0.7265, 0.9892, 0.9787], ["O", 0.3378, 0.6278, 0.5102], ["Ba", 0.1975, 0.8516, 0.3447], ["O", 0.7474, 0.2676, 0.4456], ["O", 0.7741, 0.7705, 0.2635], ["O", 0.4995, 0.701, 0.3552], ["Zr", 0.2334, 0.3539, 0.4405], ["Ba", 0.3113, 0.2927, 0.0173], ["O", 0.3091, 0.1005, 0.6538], ["Zr", 0.0314, 0.2244, 0.9104], ["O", 0.1175, 0.3524, 0.3305], ["Ba", 0.5265, 0.69, 0.5728], ["O", 0.3594, 0.4387, 0.375], ["O", 0.7478, 0.074, 0.3537], ["Ba", 0.864, 0.8492, 0.4339], ["O", 0.9543, 0.8433, 0.0687], ["O", 0.3498, 0.3634, 0.5918], ["Zr", 0.3276, 0.071, 0.4891], ["O", 0.1289, 0.187, 0.0325], ["O", 0.987, 0.5814, 0.1946], ["O", 0.7298, 0.3761, 0.7624], ["O", 0.5012, 0.1611, 0.0128], ["O", 0.8204, 0.6662, 0.7788], ["O", 0.1966, 0.6221, 0.7443], ["Ba", 0.3559, 0.0836, 0.2123], ["O", 0.8553, 0.4837, 0.5747], ["O", 0.0031, 0.7796, 0.3053], ["O", 0.802, 0.644, 0.0708], ["O", 0.9046, 0.2222, 0.2429], ["Ba", 0.5155, 0.3882, 0.7642], ["O", 0.3609, 0.2533, 0.8231], ["Ba", 0.85, 0.4977, 0.9181], ["Ba", 0.1588, 0.6645, 0.0973], ["Zr", 0.2664, 0.2592, 0.6947], ["O", 0.5363, 0.9728, 0.1871], ["Ba", 0.0395, 0.7531, 0.776], ["Zr", 0.9035, 0.7297, 0.1732], ["O", 0.2131, 0.4143, 0.7431], ["Ba", 0.6584, 0.601, 0.2241], ["O", 0.8233, 0.2158, 0.6379], ["Ba", 0.4235, 0.8057, 0.1322], ["Ba", 0.7637, 0.1697, 0.8344], ["Zr", 0.3715, 0.5974, 0.3477], ["O", 0.1804, 0.006, 0.4804], ["Ba", 0.3521, 0.7628, 0.8057], ["O", 0.3373, 0.6618, 0.9821], ["O", 0.7264, 0.715, 0.5353], ["O", 0.6028, 0.4124, 0.5714], ["O", 0.0438, 0.6143, 0.9179], ["O", 0.1575, 0.2461, 0.5479], ["O", 0.164, 0.4766, 0.5262], ["Zr", 0.831, 0.6401, 0.622], ["O", 0.1238, 0.2099, 0.7687], ["O", 0.6657, 0.3572, 0.2299], ["O", 0.5132, 0.4053, 0.002], ["Ba", 0.5839, 0.9177, 0.3695], ["Zr", 0.2881, 0.5293, 0.636], ["Ba", 0.7216, 0.7768, 0.9399], ["O", 0.3791, 0.9651, 0.3768], ["Zr", 0.7468, 0.3653, 0.6025], ["O", 0.3075, 0.1968, 0.3913], ["O", 0.1897, 0.8953, 0.8197], ["Zr", 0.5686, 0.2897, 0.1114]]}, "structure_after_r2scan": {"lattice_angstrom": [[12.923, 0.089, -0.219], [0.089, 12.112, 0.244], [-0.219, 0.244, 12.097]], "sites_fractional": [["Ba", 0.4035, 0.0384, 0.8678], ["O", 0.9385, 0.0614, 0.5092], ["Ba", 0.0226, 0.3615, 0.6245], ["O", 0.9628, 0.0827, 0.8915], ["O", 0.2524, 0.4882, 0.9698], ["O", 0.7251, 0.0204, 0.6316], ["Ba", 0.07, 0.1361, 0.3717], ["Ba", 0.5068, 0.2978, 0.4325], ["Ba", 0.8886, 0.0531, 0.0894], ["Ba", 0.0574, 0.6193, 0.3986], ["Ba", 0.1348, 0.9771, 0.9936], ["Zr", 0.7533, 0.2248, 0.2878], ["Zr", 0.1466, 0.5114, 0.8454], ["O", 0.4649, 0.2746, 0.2146], ["O", 0.9465, 0.7339, 0.5579], ["O", 0.5065, 0.8835, 0.7019], ["Zr", 0.8016, 0.1222, 0.5297], ["O", 0.2724, 0.9343, 0.1393], ["Ba", 0.9995, 0.3776, 0.1553], ["O", 0.5548, 0.6438, 0.0273], ["O", 0.3814, 0.5728, 0.1587], ["O", 0.501, 0.0859, 0.5233], ["O", 0.5274, 0.9138, 0.9854], ["O", 0.0245, 0.4009, 0.8383], ["Zr", 0.4232, 0.5657, 0.0049], ["O", 0.4134, 0.5475, 0.7319], ["Ba", 0.0906, 0.0208, 0.6655], ["Zr", 0.6079, 0.0224, 0.0708], ["O", 0.6902, 0.1625, 0.144], ["Zr", 0.5715, 0.0225, 0.659], ["O", 0.893, 0.2824, 0.979], ["O", 0.5655, 0.1277, 0.7751], ["O", 0.2328, 0.6649, 0.298], ["O", 0.7372, 0.9834, 0.9923], ["O", 0.3504, 0.615, 0.5087], ["Ba", 0.2001, 0.8645, 0.325], ["O", 0.7353, 0.275, 0.4554], ["O", 0.7923, 0.7583, 0.2447], ["O", 0.5007, 0.6753, 0.3398], ["Zr", 0.2351, 0.3407, 0.4323], ["Ba", 0.3045, 0.2989, 0.0372], ["O", 0.3114, 0.0822, 0.6692], ["Zr", 0.0239, 0.2344, 0.9048], ["O", 0.1285, 0.3294, 0.3128], ["Ba", 0.5358, 0.6359, 0.579], ["O", 0.3563, 0.4279, 0.3665], ["O", 0.7442, 0.0746, 0.3752], ["Ba", 0.8633, 0.87, 0.4028], ["O", 0.9825, 0.8406, 0.0443], ["O", 0.3474, 0.3459, 0.5966], ["Zr", 0.331, 0.0542, 0.503], ["O", 0.1156, 0.2147, 0.0375], ["O", 0.9959, 0.5887, 0.1958], ["O", 0.7177, 0.3719, 0.7675], ["O", 0.5066, 0.1511, 0.0321], ["O", 0.8065, 0.6826, 0.7669], ["O", 0.1925, 0.6143, 0.7191], ["Ba", 0.3878, 0.0797, 0.2265], ["O", 0.844, 0.4979, 0.5828], ["O", 0.0056, 0.8106, 0.2847], ["O", 0.8121, 0.6552, 0.0406], ["O", 0.8991, 0.2219, 0.2582], ["Ba", 0.5092, 0.3558, 0.7757], ["O", 0.3441, 0.2384, 0.8436], ["Ba", 0.8501, 0.4977, 0.8992], ["Ba", 0.1779, 0.6604, 0.0878], ["Zr", 0.2576, 0.2431, 0.7042], ["O", 0.5577, 0.958, 0.2113], ["Ba", 0.9794, 0.7867, 0.8392], ["Zr", 0.9139, 0.7287, 0.151], ["O", 0.2039, 0.4015, 0.7325], ["Ba", 0.6683, 0.5998, 0.2065], ["O", 0.8419, 0.2377, 0.6433], ["Ba", 0.4335, 0.8014, 0.1322], ["Ba", 0.7674, 0.1634, 0.8351], ["Zr", 0.367, 0.5904, 0.3383], ["O", 0.1885, 0.9913, 0.4865], ["Ba", 0.3164, 0.7734, 0.7616], ["O", 0.3431, 0.7026, 0.9573], ["O", 0.7117, 0.7378, 0.5187], ["O", 0.5994, 0.4313, 0.5697], ["O", 0.0499, 0.6114, 0.9202], ["O", 0.1598, 0.2337, 0.5445], ["O", 0.1703, 0.4711, 0.5074], ["Zr", 0.8229, 0.6639, 0.6076], ["O", 0.1183, 0.1977, 0.7707], ["O", 0.6728, 0.3653, 0.2198], ["O", 0.496, 0.4028, 0.9985], ["Ba", 0.5765, 0.8878, 0.4043], ["Zr", 0.2907, 0.5123, 0.6306], ["Ba", 0.6749, 0.7799, 0.9168], ["O", 0.3827, 0.943, 0.3976], ["Zr", 0.7417, 0.3772, 0.6067], ["O", 0.3153, 0.1842, 0.3977], ["O", 0.1615, 0.8855, 0.8204], ["Zr", 0.5682, 0.2925, 0.1102]]}, "run_times": ["r²SCAN and HSE06 on the channel's crystal in our DFT code (4 atoms): 11 s on 16 vCPUs (Intel Xeon).", "melt, quench and vibrations of the glass with PET-MAD, 6 runs (96 atoms): 1,481 to 2,166 s each on 4 vCPUs (AMD EPYC).", "r²SCAN relaxation of the glass in our DFT code, 6 runs (96 atoms): 141 to 1,249 s each on 16 vCPUs (AMD EPYC, Intel Xeon).", "levels of the glass in our DFT code, once with HSE06 and twice with dielectric-dependent PBE0, 6 runs (96 atoms): 298 to 543 s each on 16 vCPUs (AMD EPYC, Intel Xeon).", "melt and quench of the insulator on the channel with PET-MAD, 10 runs (273 atoms): 632 to 1,555 s each on 16 vCPUs (AMD EPYC, Intel Xeon).", "r²SCAN relaxation of the stack in our DFT code, 10 runs (363 atoms): 518 to 1,378 s each on 16 vCPUs (AMD EPYC, Intel Xeon)."]}